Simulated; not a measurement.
{"material": "ZrO2 with La on 6.25% of the cation sites, Gd on 6.25% of the cation sites and compensating vacancies on 3.12% of the O sites, stress-free", "series": ["ZrO2 with 2 La on cation sites, 2 X on cation sites and 2 anion vacancies, in a cell of 32 formula units, stress-free: the element X changes", "Fluorite oxides with 2 La on cation sites, 2 Gd on cation sites and 2 anion vacancies, in a cell of 32 formula units, stress-free: the host changes", "ZrO2 with n La on cation sites, n Gd on cation sites and n anion vacancies, in a cell of 32 formula units, stress-free: the number n changes", "ZrO2 with 2 X on cation sites, 2 Gd on cation sites and 2 anion vacancies, in a cell of 32 formula units, stress-free: the element X changes"], "method": "Plane-wave PAW DFT in our DFT code, with static nuclei, in a neutral periodic cell of 32 formula units, Zr28La2Gd2O62. Structures were searched with the learned potential PET-MAD, which also proposed the steps, and relaxed on r²SCAN+rVV10's forces at the k-point (¼, ¼, ¼). Values in r²SCAN, PBEsol and LDA are each relaxed again in that functional, on its own lattice, and HSE06's are single points on the r²SCAN+rVV10 structures. Energies, gaps and charges are taken on four k-points that include Γ, after a search for lower electronic states, which also tries spin in the main method, and in the others if the gap is narrow. A gap is between the last filled and the first empty level there, a defect's included. The smooth cutoff is centred at 570 eV, or 510 eV in HSE06. The cell's edges are free and its angles held. The polar phase's long axis is a, its polar and spacer layers alternate along b, and its polar axis is c. Space groups are those of the pure oxides. The starting state was tested for a plateau by relaxing its atoms further, towards 0.001 eV/Å, and then its cell if they moved, and any fall of over 0.5 meV per formula unit was kept. The reversed states and any minimum on a route weren't tested so. The cations are in one fixed quasi-random arrangement. The 4f shell of Gd is held in the core. Coordinations are Hoppe's effective ones, with their weighted bond lengths. The dopants' and vacancies' sites aren't searched again in the reversed state, so it can differ in energy. Uniform reversal is a climbing elastic band on which the rows of anions along c are held in step, as is the ions' net shift along a and b. The atoms are otherwise free. A barrier is its top over the starting state. That top wasn't tested for a second unstable direction, so a lower way may lie beside it. The polarisation is half the charge that a reversal moves along c, by Berry phases. Those phases, and the images' and the reversed state's energies, are at (¼, ¼, ¼). The steepest slope is the field along c at which the band's own path would run downhill throughout. Nothing is relaxed in a field, so it only estimates the intrinsic coercive field. Real films switch by nuclei and moving walls, at lower fields.", "known_errors": ["The checks against measurements give mean differences, for r²SCAN+rVV10 unless another method is named. Our marks were set beforehand. A value's is in brackets, and changes between compositions or stresses have to be within 50% of their size, with 80% going the right way.", "The polarisation by the tetragonal route, against spontaneous ones inferred from Y-doped HfO2 films: 12% off on 3 values (mark 20%). This met our marks.", "That polarisation, against √3 times the remanent one of (111) HfO2 films with Ce, Y or Zr: 2.1 times as large on 5 values (mark 20%); the changes are 46% off; 2 of 2 go the right way. This missed our marks. A remanent value counts only the part of a film that is polar and switches.", "The steepest slope of a uniform reversal's energy against its polarisation, on the route where it's least, against the coercive fields along c of (111) HfO2 films with Ce, Y or Zr: 7.7 times as large on 5 values (mark 50%). This missed our marks. Films switch by nuclei and moving walls.", "Barriers have no measured values. Other dopants weren't checked, nor the effects of vacancies or strain.", "VASP's r²SCAN+rVV10 differs by 4% on 22 barriers (of 74 meV per formula unit on average).", "In undoped crystals, on 24 barriers (of 106 meV per formula unit on average), the differences from the RPA are 5% for r²SCAN+rVV10, 7% for r²SCAN, 5% for PBEsol, 9% for LDA and 12% for HSE06.", "The free path is searched twice, the second time harder, and the lower sound one is kept. ", "Our DFT code warns that the Berry phases' mesh is coarse, but 2×2×4 k-points changed 15 polarisations by 0.3% at most.", "Another quasi-random arrangement of the dopants changed 48 uniform barriers by 11% on average, and 37 meV per formula unit at most."], "doubts": ["Some of these results are doubtful; see the notes after them."], "starting_state": {"r²SCAN+rVV10": {"a_b_c_A": [5.269, 5.135, 5.17], "volume_per_cation_site_A3": 34.96, "by_element": {"La": {"coordination": 6.9, "bond_A": 2.416, "bader_charge_e": 2.15}, "Zr": {"coordination": 6.5, "bond_A": 2.141, "bader_charge_e": 2.68}, "Gd": {"coordination": 7.0, "bond_A": 2.33, "bader_charge_e": 2.21}, "O": {"coordination": 3.3, "bond_A": 2.155, "bader_charge_e": -1.35}}, "mean_anion_shifts_from_fluorite_A": {"tetragonal_along_a": 0.293, "polar_along_c": 0.205, "antipolar_along_c": 0.193}}, "gap_eV": {"r²SCAN+rVV10": 4.1, "HSE06": 5.2}}, "uniform_reversal": {"by the tetragonal structure": {"motion": "The threefold oxygens go back through their fluorite sites, and the same layers end polar.", "no_band_to_a_reversed_state": "In r²SCAN+rVV10 the reversed state distorted past our own limits for counting it as that phase, or changed its variant. It ended 0.34 Å rms from the pure polar phase, with 6 atoms over 0.7 Å from its sites, and 48% of the way to the tetragonal phase.", "r²SCAN+rVV10": {"tetragonal_minimum": "a distorted one, in which only 43% of the Hf and Zr that could have eight bonds keep them", "anions'_mean_travel_against_the_cations_A": 0.249, "effective_charge_of_an_anion_over_that_travel_e": -2.02, "images": {"charge_switched_uC_per_cm2": [0.0, 5.9, 11.8, 18.0, 27.9, 37.5, 44.6], "energy_meV_per_formula_unit": [0.0, 3.1, 7.7, 8.9, 5.1, -4.9, -9.4], "largest_force_left_eV_per_A": 0.08}}, "top": {"r²SCAN+rVV10": {"a_b_c_A": [5.241, 5.141, 5.159], "volume_per_cation_site_A3": 34.75, "by_element": {"La": {"coordination": 7.0, "bond_A": 2.418, "bader_charge_e": 2.14}, "Zr": {"coordination": 6.5, "bond_A": 2.146, "bader_charge_e": 2.69}, "Gd": {"coordination": 7.2, "bond_A": 2.33, "bader_charge_e": 2.2}, "O": {"coordination": 3.3, "bond_A": 2.161, "bader_charge_e": -1.35}}, "mean_anion_shifts_from_fluorite_A": {"tetragonal_along_a": 0.241, "polar_along_c": 0.099, "antipolar_along_c": 0.085}}, "gap_eV": {"r²SCAN+rVV10": 4.12, "HSE06": 5.23}}}, "with the layers changing roles": {"motion": "The spacer layers turn polar as the polar ones turn into spacers. Halfway is the Pbcn structure, or the tetragonal one where the antipolar shift vanishes.", "no_band_to_a_reversed_state": "In r²SCAN+rVV10 the reversed state relaxed to a structure nearer to the tetragonal phase. It ended 0.34 Å rms from the pure tetragonal phase, with 3 atoms over 0.7 Å from its sites, and 24% of the way to the polar phase."}, "across the cation planes": {"motion": "The threefold oxygens go on through a plane of cations, by the Pbcm structure. That moves charge the opposite way to the other two routes.", "no_band_to_a_reversed_state": "In r²SCAN+rVV10 the reversed state relaxed to a structure nearer to the tetragonal phase. It ended 0.27 Å rms from the pure tetragonal phase, with 3 atoms over 0.7 Å from its sites, and 20% of the way to the polar phase."}}, "notes_on_the_results": {"doubts": ["The cell that is listed as the polar phase is strongly distorted, and lies 30% of the way to the tetragonal phase. The other energies count from it.", "In LDA, the polar phase relaxed to a structure nearer to the tetragonal phase. It ended 0.33 Å rms from the pure tetragonal phase, with 4 atoms over 0.7 Å from its sites, and 24% of the way to the antipolar phase."]}, "run_times": ["tighter r²SCAN+rVV10 relaxations of the phases in our DFT code, 12 runs (94 atoms): 62 to 164 s each on 8 vCPUs (AMD EPYC, Intel Xeon).", "one route's r²SCAN+rVV10 relaxations and elastic bands in our DFT code, with starts and steps from PET-MAD, 3 runs (94 atoms): 547 to 1,192 s each on 8 vCPUs (Intel Xeon).", "r²SCAN+rVV10 single points in our DFT code, with a search for lower electronic states and Bader charges (94 atoms): 1,463 s on 8 vCPUs (Intel Xeon).", "the phases, bands and saddle relaxed again in r²SCAN, in our DFT code, with steps from PET-MAD (94 atoms): 187 s on 8 vCPUs (AMD EPYC).", "tighter r²SCAN relaxations of the phases in our DFT code (94 atoms): 153 s on 8 vCPUs (AMD EPYC).", "r²SCAN single points in our DFT code, with a search for lower electronic states (94 atoms): 761 s on 8 vCPUs (Intel Xeon).", "the phases, bands and saddle relaxed again in PBEsol, in our DFT code, with steps from PET-MAD (94 atoms): 217 s on 8 vCPUs (Intel Xeon).", "tighter PBEsol relaxations of the phases in our DFT code (94 atoms): 153 s on 8 vCPUs (AMD EPYC).", "PBEsol single points in our DFT code, with a search for lower electronic states (94 atoms): 327 s on 8 vCPUs (Intel Xeon).", "the phases, bands and saddle relaxed again in LDA, in our DFT code, with steps from PET-MAD (94 atoms): 383 s on 8 vCPUs (AMD EPYC).", "tighter LDA relaxations of the phases in our DFT code (94 atoms): 120 s on 8 vCPUs (AMD EPYC).", "LDA single points in our DFT code, with a search for lower electronic states (94 atoms): 109 s on 8 vCPUs (AMD EPYC).", "HSE06 single points in our DFT code, with a search for lower electronic states (94 atoms): 4,265 s on 16 vCPUs (Intel Xeon).", "r²SCAN+rVV10 single points in our DFT code, with a search for lower electronic states and Berry phases (94 atoms): 320 s on 8 vCPUs (AMD EPYC).", "r²SCAN+rVV10 single points in our DFT code, with a search for lower electronic states, 2 runs (94 atoms): 251 to 293 s each on 8 vCPUs (Intel Xeon)."]}